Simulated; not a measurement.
{"formula": "LaCuSnTeSe2", "space_group": "Cmcm", "property": "relaxed structure and formation energy", "method": {"name": "r²SCAN+rVV10", "program": "dft"}, "notes": ["A learned potential took the relaxation's first steps, and DFT finished it. No distortion of lower symmetry was looked for, except any that an order of spins or orbitals brings, so the crystal may be unstable against one.", "The values with spin–orbit coupling rest on a further run, with no atom moved. All the others leave it out.", "The hull is built from a list of measured and predicted phases of these elements, in the same method. Most of those were relaxed by a learned potential and then loosely by DFT, which in a few left the potential's cell as it was.", "In our tests the cohesive energies of 22 transition metals missed by 0.4 eV per atom on average, and a compound carries its elements' errors in proportion.", "Our list of phases has no other structure of this formula, so none was compared.", "r²SCAN+rVV10 puts Cu's and Ag's filled d levels too high, so such a compound's gap is typically 0.6 to 1.1 eV too narrow, and can close."], "structure": {"cell": {"a": 4.181, "b": 13.525, "c": 11.672}, "sites": [["La", "4a", 0, 0, 0], ["Cu", "4c", 0, 0.4705, 0.25], ["Sn", "4c", 0, 0.7825, 0.25], ["Te", "4c", 0, 0.0936, 0.25], ["Se", "8f", 0, 0.3594, 0.0836]], "relaxed_in": "r²SCAN+rVV10", "before_relaxation": {"source": "a calculated one from the Open Quantum Materials Database", "space_group": "Cmcm", "cell": {"a": 4.19, "b": 13.881, "c": 11.632}, "sites": [["La", "4a", 0, 0, 0], ["Cu", "4c", 0, 0.4741, 0.25], ["Sn", "4c", 0, 0.7835, 0.25], ["Te", "4c", 0, 0.0962, 0.25], ["Se", "8f", 0, 0.3621, 0.0838]]}}, "values": {"formation_energy_eV_per_atom": -1.007, "energy_above_hull_meV_per_atom": 131, "cohesive_energy_eV_per_atom": 4.3, "band_gap_eV": 1.05, "gap_is_direct": false, "least_direct_gap_eV": 1.33, "density_g_per_cm3": 6.11, "volume_Å3_per_atom": 27.5, "magnetic_order": "none", "formation_energy_with_spin_orbit_eV_per_atom": -1.0, "band_gap_with_spin_orbit_eV": 0.98, "least_direct_gap_with_spin_orbit_eV": 1.27, "dimensions_of_bonding": 3, "is_polar": false, "nearest_neighbours_Å": {"Cu–Se": 2.46, "Cu–Te": 2.67, "La–Se": 2.99, "Sn–Se": 3.04}, "neighbours": {"La": "4 Se at 2.99 Å and 2 Te at 3.18 Å [LaSe₄Te₂ octahedron]", "Cu": "2 Se at 2.46 Å, 2 Te at 2.67 Å and 2 Sn at 3.29 Å [CuSe₂Te₂ tetrahedron, angles 103 to 112°]", "Sn": "4 Se at 3.04 Å, 2 Cu at 3.29 Å and 2 Te at 3.30 Å [SnSe₄Te₂ trigonal prism]", "Te": "2 Cu at 2.67 Å (103° apart), 2 La at 3.18 Å and 2 Sn at 3.30 Å", "Se": "1 Cu at 2.46 Å, 2 La at 2.99 Å and 2 Sn at 3.04 Å"}, "shortest_distances_of_other_pairs_Å": {"La–Cu": 3.61}, "lowest_mixture_of_other_formulas": [{"formula": "La3CuSnSe7", "space_group": "P6_3", "share_of_atoms": 0.4, "formation_energy_eV_per_atom": -1.654, "structure_is_from": "the Materials Project"}, {"formula": "SnTe", "space_group": "Fm-3m", "share_of_atoms": 0.24, "formation_energy_eV_per_atom": -0.283, "structure_is_from": "the Materials Project"}, {"formula": "La2Se3", "space_group": "Pnma", "share_of_atoms": 0.167, "formation_energy_eV_per_atom": -2.356, "structure_is_by_analogy": true}, {"formula": "Cu", "share_of_atoms": 0.1}, {"formula": "Cu5Sn2Te7", "space_group": "C2", "share_of_atoms": 0.093, "formation_energy_eV_per_atom": -0.16, "structure_is_from": "the Materials Project"}], "energy_above_that_mixture_meV_per_atom": 131}, "notes_on_the_results": {"notes": ["Through its 2 Te and 4 Se, La shares edges with 2 La, 4 Cu and 2 Sn, and corners with 2 La (La–Te–La 133°) and 8 Sn. Through its 2 Te and 2 Se, Cu shares edges with 4 La and 3 Sn, and corners with 2 Cu (Cu–Te–Cu 103°) and 2 Sn. Through its 2 Te and 4 Se, Sn shares faces with 2 Sn, edges with 2 La and 3 Cu, and corners with 8 La and 2 Cu.", "The formation energy is relative to double hcp La, fcc Cu, grey Sn, trigonal Te and trigonal Se.", "No moments survive from a start with parallel spins.", "The band gap is indirect, from the zone-boundary point k = (0, 1, 0) to a point near k = (0.33, 1, 0). The least direct gap lies at a point near k = (0, 0.83, 0). Here k is in the reciprocal axes of the conventional cell."], "on_the_method": {"known_error": "On compounds with a large volume per atom in our tests, it missed measured formation enthalpies by 0.06 eV per atom and volumes by 1.7% on average. Its competing phases and elements may have used any of our builds. Put on one zero, their energies agreed within 0.13 meV per atom in nine of ten, but about one magnetic run in fifty ended in another state."}}, "run_times": {"relaxation_and_ground_state": ["The learned potential PET-MAD, first guess at the structure, which DFT may not use (12 atoms): 12 s on 4 vCPUs (AMD EPYC).", "r²SCAN+rVV10 single point, 2 runs (12 atoms, 24 k-points): 11 s and 21 s (spin-polarised) on 4 vCPUs (AMD EPYC).", "r²SCAN+rVV10 relaxation (12 atoms, 24 k-points, 8 steps): 36 s on 4 vCPUs (AMD EPYC).", "r²SCAN+rVV10 relaxation (12 atoms, 108 k-points, 5 steps): 11 s on 16 vCPUs (AMD EPYC).", "r²SCAN+rVV10 single point with band energies, 2 runs (12 atoms, 40 k-points): 9 s (bands at 36 k-points) and 11 s (bands at 58 k-points) on 16 vCPUs (AMD EPYC).", "r²SCAN+rVV10 single point with band energies (12 atoms, 40 k-points, bands at 8 k-points): 15 s on 4 vCPUs (AMD EPYC).", "r²SCAN+rVV10+SOC single point with band energies (12 atoms, 24 k-points, bands at 11 k-points): 16 s on 16 vCPUs (AMD EPYC).", "Together these used 19 vCPU-minutes."]}}